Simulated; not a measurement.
{"formula": "K5NpO5", "space_group": "C2", "property": "magnetic ground state among collinear orders", "method": {"name": "r²SCAN", "program": "dft", "known_error": "On compounds of Ce, Yb and the actinides in our tests, it told rightly whether a magnet has a net moment or is an antiferromagnet in 29 of 41, and gave moments to 30 of 43 that have no magnetic order."}, "notes": ["The moments are spins alone, and a site's is that within a sphere whose radius is about 0.4 of its atom's shortest bond.", "A label such as O2 counts that element's sites, in the structure's order.", "The values with spin–orbit coupling rest on a further run, with no atom moved and the spins started along c. All the others leave it out. A small change in an actinide's spin doesn't show that the coupling matters little.", "A partly filled 5f shell has several states in r²SCAN, and a calculation can end in one that is up to 0.1 eV per atom above the lowest, with another gap and another ranking of the magnetic orders.", "The moments on neptunium are the spins alone, without the orbital moment, which opposes the spin and is usually as large or larger. The real moments on neptunium, and their order, may be quite different, or they may vanish.", "r²SCAN puts the filled 5f levels of neptunium too high and the empty ones too low, so the real gap may be much wider than r²SCAN's, as it was by 1.5 to 2 eV in our tests of three dioxides."], "caution": "Some of these results are doubtful; see the notes after them.", "structure": {"cell": {"a": 11.875, "b": 5.419, "c": 7.247, "beta": 109.8}, "sites": [["K", "2a", 0, 0, 0], ["K", "4c", 0.1692, 0.5015, 0.3453], ["K", "4c", 0.1926, 0.5033, 0.8113], ["Np", "2b", 0, 0.9763, 0.5], ["O", "2b", 0, 0.5865, 0.5], ["O", "4c", 0.1287, 0.005, 0.3629], ["O", "4c", 0.1376, 0.0079, 0.7785]], "relaxed_in": "r²SCAN", "starting_structure": "a calculated one from the Alexandria database"}, "values": {"magnetic_order": "antiferromagnetic", "kind_of_order_is_decided_in_this_method": true, "net_moment_μB_per_formula_unit": 0.0, "site_moments_μB": {"Np": [1.74, -1.74], "O2": [0.06, -0.06], "O3": [0.05, -0.05]}, "with_spin_orbit": {"sizes_of_spin_moments_μB": {"Np": 1.62}}, "without_it_on_the_same_k_points": {"sizes_of_spin_moments_μB": {"Np": 1.74}}, "list_of_orders": [{"order": "the ground state's order (spins opposed in all of the Np–Np pairs at 5.42 Å, half at 6.53 Å and all at 7.25 Å)", "energy_meV_per_magnetic_atom": -1.9}, {"order": "spins opposed in all of the Np–Np pairs at 5.42 Å, half at 6.53 Å and none at 7.25 Å", "energy_meV_per_magnetic_atom": -1.7}, {"order": "parallel spins", "energy_meV_per_magnetic_atom": 0}, {"order": "spins opposed in none of the Np–Np pairs at 5.42 Å, none at 6.53 Å and all at 7.25 Å", "energy_meV_per_magnetic_atom": 0.1}]}, "ground_state": {"method": "r²SCAN", "program": "dft", "energy_above_hull_meV_per_atom": 42}, "notes_on_the_results": {"notes": ["By their coarse meshes of k-points, the list's energies can be several meV off.", "Spins are opposed in all of the Np–Np pairs at 5.42 Å and in half at 6.53 Å. The spins form alternating (1 1 −1) layers, 4.3 Å apart.", "This is the lowest state found from seven collinear starts. The list's distances and energies, per Np, are from rougher runs with fewer k-points, on the structure relaxed from parallel spins. With the full k-points, and relaxed only where that promised a gain, this state lies 1.8 meV per Np below parallel spins. Relaxing this order promised next to no gain, so its structure is the one to which the parallel start relaxed. The list leaves out further states, from +0.2 up."]}}